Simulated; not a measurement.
{"formula": "CuCl", "space_group": "F-43m", "property": "the optical frequencies, with the atoms that move in each", "method": {"name": "lattice dynamics at Γ, starting from the crystal as relaxed in rev-vdW-DF2", "program": "VASP 6.6.1", "run_in": "rev-vdW-DF2", "as_run": ["VASP calculated the vibrations at Γ from displacements in rev-vdW-DF2, for the relaxed crystal."], "in_general": "The harmonic frequencies at the zone centre of the primitive cell are calculated in the ground state's own method and magnetic order, for a metal or an insulator. They leave out the longitudinal shift, anharmonicity and the rest of the zone, so they can't show that a crystal is stable. Against 15 or more crystals' measurements, r²SCAN's and HSE06's highest frequency was typically 2 or 3% off, more if soft. Our DFT code gives the force constants, or VASP the forces on displaced atoms, from which our own scripts take them. The scripts impose the crystal's symmetry and the acoustic sum rule, and find the modes."}, "notes": ["VASP calculated the vibrations at Γ from displacements in rev-vdW-DF2, for the relaxed crystal."], "values": {"lowest_optical_vibration_at_Γ_in_cm⁻¹": 148, "highest_vibration_at_Γ_without_the_longitudinal_shift_in_cm⁻¹": 148}, "structure": {"cell": {"a": 5.379}, "sites": [["Cu", "4a", 0, 0, 0], ["Cl", "4c", 0.25, 0.25, 0.25]], "relaxed_in": "rev-vdW-DF2", "starting_structure": "a measured one from the Crystallography Open Database"}, "notes_on_the_results": {"notes": ["Optical vibrations at Γ in cm⁻¹: 148 (×3). Its kinetic energy is 64% Cl and 36% Cu. In a polar crystal these are the transverse frequencies.", "Each element's frequency in cm⁻¹, if one of its atoms moved in every primitive cell, all in step, with the other atoms held, as a root mean square over sites and directions: Cu 89 and Cl 119. That leaves out the forces between an atom and its own copies, the nearest 3.8 Å away, so an atom that moved alone could be far faster. The root mean square of all the frequencies at Γ, with the three acoustic ones as zero, is 105 cm⁻¹."]}, "run_times": {"this_calculation": ["VASP, rev-vdW-DF2 forces in one displaced cell for Γ phonons, 4 runs (2 atoms, 1,024 k-points): 34 to 43 s each on 16 vCPUs, summing to 2.6 min."]}}